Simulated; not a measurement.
{"formula": "TiCr3Ni12", "space_group": "P4/mmm", "property": "plasma frequency and Fermi velocity", "method": {"name": "r²SCAN", "program": "The DFT code and BoltzTraP2 26.3.1", "known_error": "In our tests on 28 metals, its plasma frequencies missed the measured ones by 13% in the median and were mostly too high, most of all in the magnets Fe and FeSn, at 1.7 and 2.6 times the measured."}, "notes": ["BoltzTraP2 interpolated the bands from 1805 irreducible k-points. The sums over the Fermi surface are at 300 K, without spin–orbit coupling. The plasma frequency is Drude's, unscreened. All electrons are taken to have one mean free path λ, which isn't calculated. Correlations that make electrons heavier are left out.", "These are the figures of the magnetic order that is given, and can change much with that order.", "The remaining notes are on the crystal's structure and ground state.", "r²SCAN puts the magnetic metals Cr, Fe and Co too low in energy beside many of their compounds, so one that has been made can seem unstable, most of all where that element is among its competing phases.", "r²SCAN can give a metal moments that are too large, or that the real one lacks, and can choose the wrong order."], "caution": "The crystal's structure or ground state is in some doubt; see the notes after the results.", "values": {"plasma_frequency_eV": 3.12, "rms_fermi_velocity_1e5_m_per_s": 2.26, "resistivity_times_mean_free_path_1e-16_ohm_m2": 14.8, "lowest_plasma_frequency_eV": 2.42, "highest_plasma_frequency_eV": 3.42, "resistivity_times_mean_free_path_along_best_axis_1e-16_ohm_m2": 12.0, "resistivity_times_mean_free_path_along_worst_axis_1e-16_ohm_m2": 27.6, "spin_polarisation_of_current_percent": 18}, "structure": {"cell": {"a": 3.54, "c": 14.161}, "sites": [["Ti", "1a", 0, 0, 0], ["Cr", "1b", 0, 0, 0.5], ["Cr", "2g", 0, 0, 0.2528], ["Ni", "1c", 0.5, 0.5, 0], ["Ni", "1d", 0.5, 0.5, 0.5], ["Ni", "2h", 0.5, 0.5, 0.2509], ["Ni", "4i", 0, 0.5, 0.1267], ["Ni", "4i", 0, 0.5, 0.3754]], "relaxed_in": "r²SCAN", "starting_structure": "a calculated one from the Alexandria database"}, "ground_state": {"method": "r²SCAN", "program": "dft", "energy_above_hull_meV_per_atom": 26, "magnetic_order": "ferromagnetic", "kind_of_order_is_decided_in_this_method": false}, "notes_on_the_results": {"notes": ["The plasma frequency is 3.42 eV in the ab plane and 2.42 along c, with a root mean square of 3.12.", "The resistivity times λ is 12.0 × 10⁻¹⁶ Ω m² in the ab plane and 27.6 along c, with a harmonic mean of 14.8.", "The mean plasma frequency is 2.40 eV for the majority spin and 2.00 eV for the minority spin, which add in squares. In these sums the two spins have 0.77 and 0.04 states per eV and atom, with root-mean-square velocities of 1.79 and 6.40 × 10⁵ m/s. With one relaxation time, the current's spin polarisation is 18%, in favour of the majority spin.", "The remaining notes are on the crystal's structure and ground state.", "The magnetic order is undecided, since the lowest states are too close to rank with confidence."]}, "run_times": {"this_property": ["r²SCAN single point with band energies, 22 runs (16 atoms, 1,352 k-points, spin-polarised): from 48 s to 3.3 min (both of those: bands at 258 k-points) on 16 vCPUs, summing to 27 min.", "BoltzTraP2, band interpolation and Boltzmann transport, 5 runs (16 atoms, 37 bands): from 11 s (56 irreducible k-points) to 38 s (1,805 irreducible k-points) on 4 vCPUs (Intel Xeon), summing to 89 s.", "Together these used 7.3 vCPU-hours."]}}